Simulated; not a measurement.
{"formula": "ZnInGaO4", "crystal": "ordered InGaZnO4", "space_group": "R3m", "property": "how much a point defect lowers the lattice thermal conductivity", "of": {"defect": "Sb on Ga's site", "site": "3a (0, 0, 0.4313)", "charge": 0, "unpaired_electrons": 0, "guest's_distance_from_that_site_in_r²SCAN_Å": 0.17, "masses_amu": {"Sb": 121.8, "Ga": 69.7}, "1e20_per_cm3_as_percent_of_the_atoms": 0.12}, "series": ["Defects on Ga's site in ordered InGaZnO4, at a charge of 0, as scatterers of heat", "Sb on Ga's site in ordered InGaZnO4, at each charge, as a scatterer of heat", "Sb on Ga's site in different crystals, at a charge of 0, as a scatterer of heat"], "method": {"programs": "VASP 6.6.1 for the forces, phono3py 4.13 for three-phonon scattering and the Boltzmann equation, FourPhonon 1.3 for four-phonon scattering, and our own scripts for the sum over the three lowest branches, isotope scattering (by Tamura's formula), relaxations, force constants and T-matrix", "steps": ["The defect's spin and starting structure were taken from a separate search of ours in VASP, among several structures.", "It was relaxed in r²SCAN in supercells of 63 and 175 sites, and from r²SCAN's structure in HSE06 and in PBEsol in 63, each at that method's own lattice constants. Its distances and stretching constants are given for the large supercell in r²SCAN, and for the small one in the other two.", "In each of those, force constants were calculated for the guest and its first neighbours, and for any far-moved or spin-bearing atoms and their neighbours, by moves of ±0.02 Å, with symmetry used for equivalent atoms. In r²SCAN's small supercell that was done for the nearest 15 atoms, out to about the second neighbours, and every method takes the outer ones' part from there. HSE06 and PBEsol take the change from the small supercell to the large one from r²SCAN. Further out, to about 9 Å, the change in the force constants comes from the defect's strain and the pure crystal's third-order constants.", "Each phonon's rate of scattering is the T-matrix's, which holds to all orders for one defect in an endless crystal (after Mingo and others, 2010). It's averaged over the defect's orientations, multiplied by the concentration, and added to the phonon's other rates. A rate that is given for a frequency is a weighted mean over the phonons within about 12% of it, each scaled to it as the fourth power (or within about 20% and as the square, for the pure crystal's). So near a sharp resonance it can be far from the rate at that very frequency. Mass and bonds interfere, so their separate parts don't add up to the whole. A resonance here is a frequency at which one scattering channel's phase shift rises through an odd multiple of π/2, where that channel scatters as strongly as it can. It may be sharp or very broad, and is counted only if the shift goes on by at least 0.1π before it falls back. The shifts are found with the crystal's spectrum smoothed over about 0.2% of its highest frequency, so a resonance that needs a sharper feature of that spectrum, such as a flat band's edge, isn't counted. In 200 tests on coarser grids of frequencies and wavevectors, 96% gave the same result within 3%. In the others the lowest resonance moved by up to 60%, or was found on only one grid.", "The pure crystal was relaxed in each method, at 0 K and with no thermal expansion. HSE06's was relaxed in r²SCAN with the hybrid's change in the forces and stress added, as found in a supercell of 63 atoms.", "Its harmonic force constants come from moving each atom by ±0.02 Å, in r²SCAN in a supercell of 224 atoms. HSE06's and PBEsol's are those, plus the method's own difference from r²SCAN in 63 atoms. Each supercell has one k-point, away from Γ, and a cutoff of 420 eV. The dipoles' long-range part has VASP's Born charges in PBEsol, and the electronic permittivity in r²SCAN from our DFT code. It's multiplied by 1.07 in HSE06 and 0.89 in PBEsol, as fitted to their distant force constants.", "Its third- and fourth-order constants were fitted to the forces in small, randomly shaken supercells, in r²SCAN and in PBEsol. HSE06 has no fit of its own. It takes r²SCAN's, with the third order multiplied by 0.97, the ratio of the two methods' cubic forces in one shaken supercell.", "The conductivity is the lattice's alone, with three-phonon, four-phonon and natural isotope scattering, and is a mean over directions unless one is named. Relaxation times were summed over a mesh of 4,761 wavevectors, except in the three lowest branches, which our own script summed over 6,000 distinct ones that crowd towards Γ. There the three- and four-phonon rates are interpolated, with the three-phonon ones near Γ calculated on meshes two and four times as fine. For longer waves than were calculated, both are taken to fall as the square of the frequency. What the full solution of the Boltzmann equation adds to the relaxation times' result was taken from a mesh of 729 wavevectors, and the tunnelling between branches was added."], "known_error": "This method missed our pass mark against measurements at 300 K. For 11 impurities that give few free carriers, r²SCAN's added thermal resistivity is typically off by a factor of 1.6, either way, where the mark was 1.5. The worst three are off by 2.5 to 3, and the conductivity itself typically by 22%. Of 21 pairs of their samples that differ clearly, 15 are in the right order. A twelfth impurity gave no result. No oxide is in that check. The change in the force constants is cut off beyond the nearest atoms, in every method alike. Against r²SCAN's own forces for a frozen sound wave, on ten dopants, that put the bonds' part of the scattering off by about 10% in the middle of the acoustic band, and by a typical factor of 1.5 (2.7 at worst) at the lowest frequencies tested, either way. Against published calculations of 12 defects, r²SCAN's added resistivity is within 40% for nine. For three shallow dopants it's about two to four times smaller than theirs, which we haven't explained."}, "results": {"r²SCAN": {"mean_conductivity_at_300_K_W_per_m_K": {"pure": 24.6, "1e17 per cm³": 24.6, "1e18 per cm³": 24.1, "1e19 per cm³": 21.7, "1e20 per cm³": 15.0, "1e21 per cm³": 6.47}, "defects_per_cm3_that_lower_it_by": {"a tenth": 7.7e+18, "half": 1.9e+20}, "with_1e20_defects_per_cm3": {"fall_at_300_K_percent": 39, "added_thermal_resistivity_at_300_K_m_K_per_kW": 26, "conductivity_at_300_K_with_part_of_the_scattering_W_per_m_K": {"the change of mass alone": 23.7, "the change of the bonds alone": 15.2}, "other_conductivities_W_per_m_K": {"across c, at 300 K": {"pure": 27.8, "with_defects": 16.7}, "along c, at 300 K": {"pure": 18.2, "with_defects": 11.5}, "at 200 K": {"pure": 43.5, "with_defects": 21.7}, "at 400 K": {"pure": 17.2, "with_defects": 11.6}, "at 600 K": {"pure": 10.6, "with_defects": 7.97}, "with boundaries that limit free paths to 20 nm, at 300 K": {"pure": 5.76, "with_defects": 4.75}, "with boundaries that limit free paths to 100 nm, at 300 K": {"pure": 10.4, "with_defects": 7.41}, "with boundaries that limit free paths to 1000 nm, at 300 K": {"pure": 17.0, "with_defects": 10.2}}, "below_which_half_of_the_heat_is_carried_by_relaxation_times_at_300_K": {"frequency_THz": {"pure": 1.7}, "free_path_nm": {"pure": 180}}, "mean_scattering_rates_of_phonons_at_300_K_per_ns": {"0.5 THz": {"by_the_defects": 0.67, "by_their_mass_alone": 0.0033, "by_their_bonds_alone": 0.55, "in_the_pure_crystal": 1.8}, "1 THz": {"by_the_defects": 250, "by_their_mass_alone": 0.057, "by_their_bonds_alone": 220, "in_the_pure_crystal": 8.0}, "1.5 THz": {"by_the_defects": 19, "by_their_mass_alone": 0.36, "by_their_bonds_alone": 32, "in_the_pure_crystal": 21}, "2 THz": {"by_the_defects": 51, "by_their_mass_alone": 1.1, "by_their_bonds_alone": 39, "in_the_pure_crystal": 37}, "3 THz": {"by_the_defects": 57, "by_their_mass_alone": 2.3, "by_their_bonds_alone": 57, "in_the_pure_crystal": 130}, "4 THz": {"by_the_defects": 53, "by_their_mass_alone": 23, "by_their_bonds_alone": 51, "in_the_pure_crystal": 170}}}, "lowest_resonance": {"frequency_THz": 0.93}, "the_guest's_neighbours": [{"to": "1 O", "distance_Å": 2.07, "stretching_constant_eV_per_Å2": 9.5}, {"to": "2 O", "distance_Å": 2.13, "stretching_constant_eV_per_Å2": 6.3}, {"to": "1 O", "distance_Å": 2.13, "stretching_constant_eV_per_Å2": 4.1}, {"to": "1 O", "distance_Å": 2.14, "stretching_constant_eV_per_Å2": 4.7}], "Ga's_neighbours_in_the_pure_crystal": [{"to": "3 O", "distance_Å": 1.92, "stretching_constant_eV_per_Å2": 7.7}, {"to": "1 O", "distance_Å": 1.95, "stretching_constant_eV_per_Å2": 5.6}, {"to": "1 O", "distance_Å": 1.97, "stretching_constant_eV_per_Å2": 5.3}], "principal_stiffnesses_against_moving_that_atom_alone_eV_per_Å2": {"Sb": [16.4, 17.3, 19.7], "Ga in the pure crystal": [17.6, 20.7, 20.7]}}, "HSE06": {"mean_conductivity_at_300_K_W_per_m_K": {"pure": 25.5, "1e17 per cm³": 25.5, "1e18 per cm³": 25.2, "1e19 per cm³": 23.3, "1e20 per cm³": 16.9, "1e21 per cm³": 8.8}, "defects_per_cm3_that_lower_it_by": {"a tenth": 1.2e+19, "half": 3e+20}, "with_1e20_defects_per_cm3": {"fall_at_300_K_percent": 34, "added_thermal_resistivity_at_300_K_m_K_per_kW": 20, "conductivity_at_300_K_with_part_of_the_scattering_W_per_m_K": {"the change of mass alone": 24.5, "the change of the bonds alone": 17.5}, "other_conductivities_W_per_m_K": {"across c, at 300 K": {"pure": 28.7, "with_defects": 18.4}, "along c, at 300 K": {"pure": 19.1, "with_defects": 13.7}, "at 200 K": {"pure": 44.8, "with_defects": 25.4}, "at 400 K": {"pure": 17.8, "with_defects": 12.7}, "at 600 K": {"pure": 11.0, "with_defects": 8.66}, "with boundaries that limit free paths to 20 nm, at 300 K": {"pure": 5.88, "with_defects": 4.72}, "with boundaries that limit free paths to 100 nm, at 300 K": {"pure": 10.7, "with_defects": 7.26}, "with boundaries that limit free paths to 1000 nm, at 300 K": {"pure": 17.4, "with_defects": 10.5}}, "below_which_half_of_the_heat_is_carried_by_relaxation_times_at_300_K": {"frequency_THz": {"pure": 1.7}, "free_path_nm": {"pure": 180}}, "mean_scattering_rates_of_phonons_at_300_K_per_ns": {"0.5 THz": {"by_the_defects": 0.078, "by_their_mass_alone": 0.0031, "by_their_bonds_alone": 0.07, "in_the_pure_crystal": 1.7}, "1 THz": {"by_the_defects": 2.8, "by_their_mass_alone": 0.053, "by_their_bonds_alone": 1.9, "in_the_pure_crystal": 8.2}, "1.5 THz": {"by_the_defects": 140, "by_their_mass_alone": 0.33, "by_their_bonds_alone": 41, "in_the_pure_crystal": 20}, "2 THz": {"by_the_defects": 62, "by_their_mass_alone": 0.98, "by_their_bonds_alone": 100, "in_the_pure_crystal": 35}, "3 THz": {"by_the_defects": 60, "by_their_mass_alone": 1.9, "by_their_bonds_alone": 57, "in_the_pure_crystal": 120}, "4 THz": {"by_the_defects": 64, "by_their_mass_alone": 23, "by_their_bonds_alone": 63, "in_the_pure_crystal": 170}}}, "lowest_resonance": {"frequency_THz": 1.5}, "the_guest's_neighbours": [{"to": "1 O", "distance_Å": 2.06, "stretching_constant_eV_per_Å2": 9.8}, {"to": "1 O"}, {"to": "1 O", "distance_Å": 2.12, "stretching_constant_eV_per_Å2": 4.1}, {"to": "1 O", "distance_Å": 2.12, "stretching_constant_eV_per_Å2": 5.5}, {"to": "1 O", "distance_Å": 2.13, "stretching_constant_eV_per_Å2": 4.3}], "Ga's_neighbours_in_the_pure_crystal": [{"to": "3 O", "distance_Å": 1.91, "stretching_constant_eV_per_Å2": 7.0}, {"to": "2 O", "distance_Å": 1.96, "stretching_constant_eV_per_Å2": 4.8}], "principal_stiffnesses_against_moving_that_atom_alone_eV_per_Å2": {"Sb": [15.9, 16.9, 20.0], "Ga in the pure crystal": [17.0, 20.2, 20.2]}}, "PBEsol": {"mean_conductivity_at_300_K_W_per_m_K": {"pure": 23.3, "1e17 per cm³": 23.3, "1e18 per cm³": 23.1, "1e19 per cm³": 21.4, "1e20 per cm³": 16.2, "1e21 per cm³": 8.73}, "defects_per_cm3_that_lower_it_by": {"a tenth": 1.3e+19, "half": 4e+20}, "with_1e20_defects_per_cm3": {"fall_at_300_K_percent": 31, "added_thermal_resistivity_at_300_K_m_K_per_kW": 19, "conductivity_at_300_K_with_part_of_the_scattering_W_per_m_K": {"the change of mass alone": 22.5, "the change of the bonds alone": 16.9}, "other_conductivities_W_per_m_K": {"across c, at 300 K": {"pure": 26.2, "with_defects": 17.6}, "along c, at 300 K": {"pure": 17.5, "with_defects": 13.3}, "at 200 K": {"pure": 41.0, "with_defects": 24.9}, "at 400 K": {"pure": 16.3, "with_defects": 12.1}, "at 600 K": {"pure": 10.2, "with_defects": 8.22}, "with boundaries that limit free paths to 20 nm, at 300 K": {"pure": 5.48, "with_defects": 4.52}, "with boundaries that limit free paths to 100 nm, at 300 K": {"pure": 9.81, "with_defects": 7.0}, "with boundaries that limit free paths to 1000 nm, at 300 K": {"pure": 16.0, "with_defects": 10.3}}, "below_which_half_of_the_heat_is_carried_by_relaxation_times_at_300_K": {"frequency_THz": {"pure": 1.6}, "free_path_nm": {"pure": 190}}, "mean_scattering_rates_of_phonons_at_300_K_per_ns": {"0.5 THz": {"by_the_defects": 0.11, "by_their_mass_alone": 0.0037, "by_their_bonds_alone": 0.1, "in_the_pure_crystal": 1.9}, "1 THz": {"by_the_defects": 4.2, "by_their_mass_alone": 0.063, "by_their_bonds_alone": 2.8, "in_the_pure_crystal": 8.4}, "1.5 THz": {"by_the_defects": 150, "by_their_mass_alone": 0.39, "by_their_bonds_alone": 68, "in_the_pure_crystal": 22}, "2 THz": {"by_the_defects": 130, "by_their_mass_alone": 1.2, "by_their_bonds_alone": 120, "in_the_pure_crystal": 40}, "3 THz": {"by_the_defects": 52, "by_their_mass_alone": 3.2, "by_their_bonds_alone": 57, "in_the_pure_crystal": 120}, "4 THz": {"by_the_defects": 40, "by_their_mass_alone": 27, "by_their_bonds_alone": 35, "in_the_pure_crystal": 190}}}, "lowest_resonance": {"frequency_THz": 1.5}, "the_guest's_neighbours": [{"to": "2 O", "distance_Å": 2.07, "stretching_constant_eV_per_Å2": 9.1}, {"to": "1 O", "distance_Å": 2.09, "stretching_constant_eV_per_Å2": 8.4}, {"to": "1 O", "stretching_constant_eV_per_Å2": 4.9}, {"to": "1 O", "distance_Å": 2.14, "stretching_constant_eV_per_Å2": 5.0}], "Ga's_neighbours_in_the_pure_crystal": [{"to": "3 O", "distance_Å": 1.91, "stretching_constant_eV_per_Å2": 6.9}, {"to": "1 O", "distance_Å": 1.96, "stretching_constant_eV_per_Å2": 5.1}, {"to": "1 O", "distance_Å": 1.97, "stretching_constant_eV_per_Å2": 4.8}], "principal_stiffnesses_against_moving_that_atom_alone_eV_per_Å2": {"Sb": [17.8, 18.5, 19.1], "Ga in the pure crystal": [16.3, 19.0, 19.0]}}}, "structure": {"host": {"cell_in_Å": {"r²SCAN": {"a": 3.317, "c": 25.809}, "HSE06": {"a": 3.313, "c": 25.837}, "PBEsol": {"a": 3.317, "c": 25.791}}, "sites_in_r²SCAN": [["Zn", "3a", 0.0, 0.0, -0.0004], ["In", "3a", 0.0, 0.0, 0.2153], ["Ga", "3a", 0.0, 0.0, 0.4313], ["O", "3a", 0.0, 0.0, 0.0973], ["O", "3a", 0.0, 0.0, 0.3548], ["O", "3a", 0.0, 0.0, 0.507], ["O", "3a", 0.0, 0.0, 0.9232]], "starting_structure": "a calculated one from the Materials Project"}, "the_guest's_place_in_r²SCAN_as_fractions_of_the_cell": [0.029, 0.059, 0.43], "nearby_atoms_in_r²SCAN_in_Å_from_the_guest_with_x_along_a_and_y_in_the_plane_of_a_and_b": [["Sb", 0.0, 0.0, 0.0], ["O", 0.0, -2.07, -0.01], ["O", 0.0, -0.18, 2.12], ["O", -1.94, 0.88, -0.02], ["O", 1.94, 0.88, -0.02], ["O", 0.0, -0.16, -2.13], ["Zn", -1.75, 0.82, -2.54], ["Zn", 1.75, 0.82, -2.54], ["Ga", 1.69, 2.76, 0.04], ["Ga", -1.69, 2.76, 0.04], ["Zn", 0.0, -2.12, -2.55], ["Ga", 3.44, -0.19, 0.03], ["Ga", -3.44, -0.19, 0.03], ["Ga", 1.68, -3.04, 0.04], ["Ga", -1.68, -3.04, 0.04]]}, "notes": {"on all the methods": ["These values are for this defect alone, spread at random, with no clusters or precipitates. The higher concentrations may be far more than the crystal can dissolve.", "In r²SCAN the defect has less symmetry in the small supercell than in the large one. So where HSE06 and PBEsol split neighbours or stiffnesses that are alike in r²SCAN, that's probably their small supercell's doing.", "Spin–orbit coupling is left out.", "In r²SCAN, the added resistivity at 1e20 per cm³ changes by under 0.1% without the finest mesh of wavevectors, by relaxation times, and by 0.72% if the second neighbours' own force constants come from the strain alone.", "The real material's atoms are disordered, which scatters phonons strongly. This ordered model conducts much better, so a defect lowers its conductivity by a larger share.", "The pure crystal's own force constants and scattering rates were calculated once beforehand, in 1,491 core-hours, which the runs below leave out."], "on r²SCAN": ["An atom beside the defect is held so loosely that it would move by 0.19 Å (root mean square) along its softest direction at 300 K, against 0.09 Å in the pure crystal. Harmonic force constants describe that poorly, so these values are rough."]}, "run_times": ["r²SCAN relaxation in VASP, 2 runs (63 atoms): 1,028 to 1,585 s each on 16 vCPUs (AMD EPYC, Intel Xeon).", "r²SCAN force constants in VASP, 3 runs (63 atoms): 3,262 to 3,526 s each on 16 vCPUs (AMD EPYC, Intel Xeon).", "the change in the force constants, and the supercell's stability, 4 runs: 1 to 2 s each on 4 vCPUs (AMD EPYC, Intel Xeon).", "r²SCAN relaxation in VASP, 2 runs (175 atoms): 1,246 to 1,642 s each on 32 vCPUs (AMD EPYC).", "r²SCAN force constants in VASP, 5 runs (175 atoms): 2,152 to 4,592 s each on 32 vCPUs (AMD EPYC, Intel Xeon).", "the T-matrix, and the Boltzmann equation in phono3py, 3 runs: 167 to 194 s each on 16 vCPUs (AMD EPYC, Intel Xeon).", "the scattering's phase shifts, for any resonances, 3 runs: 64 to 79 s each on 16 vCPUs (AMD EPYC, Intel Xeon).", "HSE06 relaxation in VASP, 2 runs (63 atoms): 689 to 1,530 s each on 16 vCPUs (AMD EPYC, Intel Xeon).", "HSE06 force constants in VASP, 6 runs (63 atoms): 1,661 to 2,471 s each on 16 vCPUs (AMD EPYC, Intel Xeon).", "PBEsol relaxation in VASP (63 atoms): 386 s on 16 vCPUs (Intel Xeon).", "PBEsol force constants in VASP (63 atoms): 1,560 s on 16 vCPUs (AMD EPYC)."]}